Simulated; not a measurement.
{"formula": "SrSnF6", "space_group": "R-3m", "property": "spin–orbit splittings at the band edges", "method": {"name": "r²SCAN with spin–orbit coupling", "program": "dft", "known_error": "In our tests on 11 semiconductors with no atom heavier than tellurium, r²SCAN's split-off energies were typically 5% under the measured ones (in Carrier and Wei, arXiv:cond-mat/0403409), while its gaps are usually too narrow, and its spin splittings have had only one test against measurement (Sakano et al., arXiv:1205.3005)."}, "notes": ["The bands, and so the gap, were made self-consistent with spin–orbit coupling, with no atom moved.", "The crystal has an inversion, which with time reversal keeps every level twofold, so no band's spins are split.", "The remaining notes are on the crystal's structure and ground state.", "The gap of a halide in r²SCAN is typically 25 to 35% too narrow, by our tests."], "caution": "The crystal's structure or ground state is in some doubt; see the notes after the results.", "structure": {"cell": {"a": 7.26, "c": 7.224}, "sites": [["Sr", "3a", 0, 0, 0], ["Sn", "3b", 0, 0, 0.5], ["F", "18h", 0.1221, 0.8779, 0.6704]], "relaxed_in": "r²SCAN", "starting_structure": "a calculated one from the Open Quantum Materials Database"}, "values": {"r²SCAN_gap_without_the_coupling_eV": 5.81, "r²SCAN_gap_with_the_coupling_eV": 5.82, "valence_top_at": "Γ", "conduction_bottom_at": "Γ", "valence_spin_splitting_meV": 0, "valence_spin_splitting_coefficient_α_eV_Å": 0, "conduction_spin_splitting_meV": 0, "conduction_spin_splitting_coefficient_α_eV_Å": 0}, "ground_state": {"method": "r²SCAN", "program": "dft", "energy_above_hull_meV_per_atom": 23, "magnetic_order": "none"}, "notes_on_the_results": {"notes": ["Without the coupling, neither edge is a threefold level that lies clear of the other bands, so no split-off energy is given.", "The remaining notes are on the crystal's structure and ground state.", "The crystal lies 23 meV per atom above another structure of this formula, one from our own calculations in space group P4_2/m."]}, "run_times": {"this_property": ["r²SCAN+SOC single point with band energies (8 atoms, 100 k-points, with a search for the band edges over many further k-points): 19 s on 16 vCPUs (Intel Xeon)."]}}